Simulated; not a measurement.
{"formula": "ZrNb2V9", "space_group": "R-3m", "property": "plasma frequency and Fermi velocity", "method": {"name": "r²SCAN", "program": "The DFT code and BoltzTraP2 26.3.1", "known_error": "In our tests on 28 metals, its plasma frequencies missed the measured ones by 13% in the median and were mostly too high, most of all in the magnets Fe and FeSn, at 1.7 and 2.6 times the measured."}, "notes": ["BoltzTraP2 interpolated the bands from 968 irreducible k-points. The sums over the Fermi surface are at 300 K, without spin–orbit coupling. The plasma frequency is Drude's, unscreened. All electrons are taken to have one mean free path λ, which isn't calculated. Correlations that make electrons heavier are left out."], "values": {"plasma_frequency_eV": 2.12, "rms_fermi_velocity_1e5_m_per_s": 1.54, "resistivity_times_mean_free_path_1e-16_ohm_m2": 19.4, "lowest_plasma_frequency_eV": 1.65, "highest_plasma_frequency_eV": 2.32, "resistivity_times_mean_free_path_along_best_axis_1e-16_ohm_m2": 16.9, "resistivity_times_mean_free_path_along_worst_axis_1e-16_ohm_m2": 27.4}, "structure": {"cell": {"a": 5.22, "c": 23.336}, "sites": [["Zr", "3a", 0, 0, 0], ["Nb", "6c", 0, 0, 0.1455], ["V", "3b", 0, 0, 0.5], ["V", "6c", 0, 0, 0.3329], ["V", "18h", 0.1649, 0.8351, 0.25]], "relaxed_in": "r²SCAN", "starting_structure": "a calculated one from the Alexandria database"}, "ground_state": {"method": "r²SCAN", "program": "dft", "energy_above_hull_meV_per_atom": 104, "magnetic_order": "none"}, "notes_on_the_results": {"notes": ["The plasma frequency is 2.32 eV in the ab plane and 1.65 along c, with a root mean square of 2.12. On their own k-mesh, these sums have 1.11 states per eV and atom at the Fermi level.", "The resistivity times λ is 16.9 × 10⁻¹⁶ Ω m² in the ab plane and 27.4 along c, with a harmonic mean of 19.4."]}, "run_times": {"this_property": ["r²SCAN single point with band energies (12 atoms, 256 k-points, bands at 54 k-points): 13 s on 4 vCPUs (AMD EPYC).", "r²SCAN single point with band energies, 6 runs (12 atoms, 256 k-points): from 7 s (bands at 132 k-points) to 46 s (bands at 968 k-points) on 16 vCPUs, summing to 2.2 min.", "BoltzTraP2, band interpolation and Boltzmann transport, 4 runs (12 atoms, 12 bands): from 4 s (54 irreducible k-points) to 10 s (968 irreducible k-points) on 4 vCPUs (AMD EPYC), summing to 24 s.", "Together these used 38 vCPU-minutes."]}}